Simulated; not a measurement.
{"series": "Al adatoms on Rh(111), under strain", "what_changes": "the biaxial strain", "about": "These values are gathered from the members' own records, and the series may have further members that aren't given here. A pair of members is compared in the methods that have both. The methods disagree on it if two put it in opposite orders, each by more than any stated margin, and it's otherwise too close to tell if one is within that margin. Signs are counted likewise. A percentage is null where the mean size is within the margin. Agreement between methods doesn't show that they're right.", "quantities": [{"quantity": "barrier for hopping, in the easiest direction, in eV", "methods_and_checks": [{"for": ["3% of biaxial compression", "1.5% of biaxial compression", "1.5% of biaxial tension", "3% of biaxial tension"], "about": "Plane-wave PAW in the DFT code. Sites and paths were searched on a learned potential that was corrected to each member's first method, and were converged in every semilocal one, while any hybrid's values are single points. A barrier for hopping is the highest saddle on the lowest route that was found from the adatom's lowest site to a copy of it, less that site's energy. On flat faces, mostly of metals, r²SCAN+rVV10's barriers have a median error of 26% against 87 measurements, which misses our mark of 20%. No strained, capped, alloyed or partly covered metal was among them."}, {"for": ["no strain"], "about": "Plane-wave PAW in the DFT code. Sites and paths were searched on a learned potential that was corrected to each member's first method, and were converged in every semilocal one, while any hybrid's values are single points. A barrier for hopping is the highest saddle on the lowest route that was found from the adatom's lowest site to a copy of it, less that site's energy. On flat faces, mostly of metals, r²SCAN+rVV10's barriers have a median error of 26% against 87 measurements, which misses our mark of 20%."}], "members": [{"member": "3% of biaxial compression", "note": "Its own record lists a doubt.", "PBEsol": 0.157, "r²SCAN+rVV10": 0.171, "RPBE": 0.148}, {"member": "1.5% of biaxial compression", "note": "Its own record lists a doubt.", "PBEsol": 0.181, "r²SCAN+rVV10": 0.193, "RPBE": 0.168}, {"member": "no strain", "note": "Its own record lists a doubt.", "PBEsol": 0.205, "r²SCAN+rVV10": 0.212, "RPBE": 0.188}, {"member": "1.5% of biaxial tension", "note": "Its own record lists a doubt.", "PBEsol": 0.228, "r²SCAN+rVV10": 0.231, "RPBE": 0.207}, {"member": "3% of biaxial tension", "note": "Its own record lists a doubt.", "PBEsol": 0.247, "r²SCAN+rVV10": 0.251, "RPBE": 0.224}], "agreement": {"margin": 0.02, "all methods": {"on_each_member's_sign": {"agree": 5, "disagree": 0}, "on_each_pair's_order": {"agree": 6, "disagree": 0, "too_close_to_tell": 4}}, "r²SCAN+rVV10 against PBEsol": {"on_each_member's_sign": {"agree": 5, "disagree": 0}, "on_each_pair's_order": {"agree": 7, "disagree": 0, "too_close_to_tell": 3}, "mean_difference": 0.008, "mean_absolute_difference_as_percent_of_the_mean_size": 3.9, "mean_absolute_difference_in_changes_between_members_as_percent_of_their_mean_size": 13.2}, "RPBE against PBEsol": {"on_each_member's_sign": {"agree": 5, "disagree": 0}, "on_each_pair's_order": {"agree": 6, "disagree": 0, "too_close_to_tell": 4}, "mean_difference": -0.0166, "mean_absolute_difference_as_percent_of_the_mean_size": 8.2, "mean_absolute_difference_in_changes_between_members_as_percent_of_their_mean_size": 15.9}}}, {"quantity": "adsorption energy, in eV", "methods_and_checks": ["Plane-wave PAW in the DFT code. Sites and paths were searched on a learned potential that was corrected to each member's first method, and were converged in every semilocal one, while any hybrid's values are single points. An adsorption energy is from the clean slab and the free atom, and is negative where the atom binds. Against 26 measured adsorption energies of metal atoms, nearly all on metals, r²SCAN+rVV10's median error is 26% (0.53 eV; always guessing the measured median gives 15%), and it binds too strongly in 21. That misses our mark of 10%."], "members": [{"member": "3% of biaxial compression", "note": "Its own record lists a doubt.", "PBEsol": -4.545, "r²SCAN+rVV10": -4.56, "RPBE": -3.808}, {"member": "1.5% of biaxial compression", "note": "Its own record lists a doubt.", "PBEsol": -4.647, "r²SCAN+rVV10": -4.653, "RPBE": -3.88}, {"member": "no strain", "note": "Its own record lists a doubt.", "PBEsol": -4.751, "r²SCAN+rVV10": -4.746, "RPBE": -3.955}, {"member": "1.5% of biaxial tension", "note": "Its own record lists a doubt.", "PBEsol": -4.855, "r²SCAN+rVV10": -4.842, "RPBE": -4.041}, {"member": "3% of biaxial tension", "note": "Its own record lists a doubt.", "PBEsol": -4.966, "r²SCAN+rVV10": -4.921, "RPBE": -4.134}], "agreement": {"margin": 0.02, "all methods": {"on_each_member's_sign": {"agree": 5, "disagree": 0}, "on_each_pair's_order": {"agree": 10, "disagree": 0}}, "r²SCAN+rVV10 against PBEsol": {"on_each_member's_sign": {"agree": 5, "disagree": 0}, "on_each_pair's_order": {"agree": 10, "disagree": 0}, "mean_difference": 0.0084, "mean_absolute_difference_as_percent_of_the_mean_size": 0.4, "mean_absolute_difference_in_changes_between_members_as_percent_of_their_mean_size": 13.2}, "RPBE against PBEsol": {"on_each_member's_sign": {"agree": 5, "disagree": 0}, "on_each_pair's_order": {"agree": 10, "disagree": 0}, "mean_difference": 0.789, "mean_absolute_difference_as_percent_of_the_mean_size": 16.6, "mean_absolute_difference_in_changes_between_members_as_percent_of_their_mean_size": 22.6}}}]}